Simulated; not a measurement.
{"formula": "TlPO4", "space_group": "Cmcm", "property": "Seebeck coefficient against doping and temperature", "of": {"carriers": "holes"}, "method": {"name": "Boltzmann equation at a constant relaxation time, on r²SCAN's bands with spin–orbit coupling", "program": "The DFT code and BoltzTraP2 26.3.1", "known_error": "In our only tests with gaps over 1 eV in r²SCAN, on three oxides and TiCoSb, whose gaps reach 2.2 eV, it fell short of all 14 measured coefficients, typically by a third."}, "notes": ["BoltzTraP2 interpolated the bands from 168 k-points that symmetry leaves distinct, and misses further points near the edges by about 2 meV.", "Each mass is that of one parabolic band with as many holes and the same conductivity or Seebeck coefficient.", "The values without an axis are for grains of all orientations side by side.", "While one sign of carrier conducts, the coefficient depends on how the relaxation time changes with energy, and not on its length. The second set of values has scattering in proportion to the density of states, which in doped crystals missed measurements by more, nearly always falling short, and sometimes had the wrong sign.", "Doping only moves the Fermi level in the static crystal's bands, which is crude at 10²¹ per cm³. Phonon drag and polarons are left out, and whether the crystal can be so doped or so heated isn't calculated.", "The remaining notes are on the crystal's structure and ground state.", "The gap in r²SCAN is typically 20 to 30% too narrow, by our tests."], "caution": "Some of these results are doubtful; see the notes after them.", "structure": {"cell": {"a": 5.441, "b": 8.097, "c": 7.151}, "sites": [["Tl", "4a", 0, 0, 0], ["P", "4c", 0, 0.3546, 0.25], ["O", "8f", 0, 0.2577, 0.0673], ["O", "8g", 0.2335, 0.467, 0.25]], "relaxed_in": "r²SCAN", "starting_structure": "a measured one from the Crystallography Open Database"}, "values": {"net_doping_per_cm3": [1e+18, 1e+19, 1e+20, 1e+21], "seebeck_coefficient_microvolt_per_K": {"300 K": [589, 393, 216, 94], "600 K": [720, 522, 328, 158], "900 K": [780, 584, 387, 200]}, "seebeck_coefficient_with_scattering_by_density_of_states_microvolt_per_K": {"300 K": [495, 300, 127, 41], "600 K": [618, 420, 230, 83], "900 K": [653, 491, 296, 122]}, "seebeck_coefficient_by_axis_microvolt_per_K": {"a": {"300 K": [554, 358, 180, 82], "600 K": [697, 499, 309, 163], "900 K": [787, 591, 396, 223]}, "b": {"300 K": [618, 421, 241, 100], "600 K": [735, 537, 341, 159], "900 K": [782, 585, 388, 195]}, "c": {"300 K": [598, 402, 222, 93], "600 K": [721, 523, 328, 154], "900 K": [773, 576, 379, 189]}}, "conductivity_over_relaxation_time_1e18_per_ohm_m_s": {"300 K": [0.016, 0.16, 1.5, 14], "600 K": [0.014, 0.14, 1.4, 13], "900 K": [0.012, 0.12, 1.2, 11]}, "conductivity_over_relaxation_time_by_axis_1e18_per_ohm_m_s": {"a": {"300 K": [0.016, 0.16, 1.4, 8.9], "600 K": [0.011, 0.11, 1.0, 8.4], "900 K": [0.0088, 0.088, 0.87, 7.9]}, "b": {"300 K": [0.014, 0.15, 1.5, 17], "600 K": [0.015, 0.15, 1.5, 15], "900 K": [0.014, 0.14, 1.3, 13]}, "c": {"300 K": [0.017, 0.17, 1.6, 16], "600 K": [0.015, 0.15, 1.5, 14], "900 K": [0.013, 0.13, 1.3, 12]}}, "undoped_seebeck_coefficient_microvolt_per_K": {"900 K": -610}, "undoped_seebeck_coefficient_with_scattering_by_density_of_states_microvolt_per_K": {"900 K": -820}, "undoped_seebeck_coefficient_by_axis_microvolt_per_K": {"a": {"900 K": -657}, "b": {"900 K": -574}, "c": {"900 K": -604}}, "undoped_conductivity_over_relaxation_time_1e18_per_ohm_m_s": {"900 K": 0.00098}, "undoped_conductivity_over_relaxation_time_by_axis_1e18_per_ohm_m_s": {"a": {"900 K": 0.00089}, "b": {"900 K": 0.001}, "c": {"900 K": 0.001}}, "undoped_carriers_of_each_sign_per_cm3": {"900 K": 1.1e+16}, "fermi_level_below_the_valence_band_top_eV": {"300 K": [-0.11, -0.05, 0.02, 0.14], "600 K": [-0.28, -0.16, -0.04, 0.11], "900 K": [-0.5, -0.32, -0.14, 0.07]}, "conductivity_mass_in_electron_masses": {"300 K": [1.8, 1.8, 1.9, 2.0], "600 K": [2.0, 2.0, 2.1, 2.2], "900 K": [2.4, 2.4, 2.4, 2.6]}, "seebeck_mass_in_electron_masses": {"300 K": [2.1, 2.1, 2.4, 3.3], "600 K": [2.9, 2.9, 3.0, 3.3], "900 K": [3.1, 3.1, 3.1, 3.2]}, "highest_power_factor_over_relaxation_time_1e10_W_per_m_K2_s": {"300 K": 12, "600 K": 31, "900 K": 43}, "doping_at_that_power_factor_per_cm3": {"300 K": 1e+21, "600 K": 1e+21, "900 K": 1e+21}, "seebeck_coefficient_at_that_power_factor_microvolt_per_K": {"300 K": 94, "600 K": 158, "900 K": 200}, "with_a_coefficient_of_at_least_100_microvolt_per_K": {"highest_power_factor_over_relaxation_time_1e10_W_per_m_K2_s": {"300 K": 12}, "doping_at_that_power_factor_per_cm3": {"300 K": 9e+20}, "seebeck_coefficient_at_that_power_factor_microvolt_per_K": {"300 K": 100}}, "gap_of_these_bands_eV": 1.45}, "ground_state": {"method": "r²SCAN", "program": "dft", "energy_above_hull_meV_per_atom": 0, "magnetic_order": "none"}, "notes_on_the_results": {"notes": ["The bands have a gap of 1.45 eV, against a gap of 1.43 eV without spin–orbit coupling.", "Within 0.3 eV of their top, the valence bands have maxima at the zone-boundary point k = (0, 1, 0) (one valley), at the zone-boundary point k = (0, 1, 0) (one valley, 0.08 eV lower) and at Γ (one valley, 0.30 eV lower). Here k is in the reciprocal axes of the conventional cell. Valleys with a barrier of under 15 meV between them count as one.", "At 900 K and light doping, the undoped crystal's own electrons and holes shrink the second set's values, which then hang on the gap.", "The undoped values hang on the gap, and the coefficient above all on the assumption that electrons and holes have the same relaxation time. At 900 K they hold only for a perfect crystal, since a real one's defects can outnumber so few carriers. At 900 K the coefficient can be tens of μV/K off, since the sums count no state over 18 kT from the Fermi level. At 300 and 600 K the gap is too wide for the sums to give them.", "The highest power factor is sought among the dopings of 10¹⁷ to 10²¹ per cm³ that give the coefficient the carriers' own sign, and leave the Fermi level within 0.5 eV of the gap. At 300, 600 and 900 K it is still rising at one of those limits. At 300 K its coefficient is under 100 μV/K in size, so the carriers' own conduction of heat would leave a poor thermoelectric."]}, "run_times": {"this_property": ["r²SCAN+SOC single point with band energies, 3 runs (12 atoms, 60 k-points): from 8 s (bands at 35 k-points) to 16 s (bands at 121 k-points) on 16 vCPUs (AMD EPYC), summing to 35 s.", "BoltzTraP2, band interpolation and Boltzmann transport (12 atoms, 7 bands, 168 irreducible k-points): 5 s on 4 vCPUs (Intel Xeon).", "BoltzTraP2, band interpolation and search for valleys (12 atoms, 7 bands, 168 irreducible k-points): 2 s on 4 vCPUs (Intel Xeon).", "Together these used 9.8 vCPU-minutes."]}}